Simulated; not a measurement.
{"formula": "CePuPBr2", "space_group": "P3m1", "property": "relaxed structure and formation energy", "method": {"name": "r²SCAN+rVV10", "program": "dft", "known_error": "On compounds of Pa to Cm in our tests, with or without rVV10, it missed over 50 measured formation enthalpies by 0.07 to 0.08 eV per atom and 147 volumes by 2.2% on average."}, "notes": ["A learned potential took the relaxation's first steps, and DFT finished it. No distortion of lower symmetry was looked for, except any that an order of spins or orbitals brings, so the crystal may be unstable against one.", "The values with spin–orbit coupling rest on a further run, with no atom moved and the spins started along c. All the others leave it out. With Pa to Cm we haven't tested the coupling's effect on the formation energy against measurement, and it can differ much between functionals and between programs.", "The hull is built from a list of measured and predicted phases of these elements, in the same method. Most of those were relaxed by a learned potential and then loosely by DFT, which in a few left the potential's cell as it was.", "In our tests the cohesive energies of Th to Cm missed by up to 1 eV per atom.", "The density takes Pu's mass number as 244.", "The states at the Fermi level are averaged over about 0.1 eV.", "A label such as Br1 counts that element's sites, in the structure's order.", "Our list of phases has no other structure of this formula, so none was compared.", "r²SCAN leaves the 4f electron of trivalent Ce at the Fermi level, which can make an insulator a metal. A partly filled 4f shell has several states in r²SCAN, and a calculation can end in one that is up to 0.1 eV per atom above the lowest.", "A partly filled 5f shell has several states in r²SCAN, and a calculation can end in one that is up to 0.1 eV per atom above the lowest, with another gap and another ranking of the magnetic orders. In our tests, r²SCAN's volumes for metals with moments on plutonium ran from 6% too small to 10% too large.", "The moments on plutonium are the spins alone, without the orbital moment, which opposes the spin and is usually as large or larger. The real moments on plutonium, and their order, may be quite different, and in many such metals they vanish. With five 5f electrons plutonium's real moment is about 1 μB at most, and with six it is zero, so a larger spin here doesn't mean a larger real moment.", "Plutonium has no stable isotope, so this crystal is radioactive.", "DFT can miss strong correlation in the 5f bands of plutonium, so the real states at the Fermi level may be quite different.", "Without a U, r²SCAN+rVV10 can turn an insulating oxide or halide with moments into a metal.", "r²SCAN+rVV10 can give a metal moments that are too large, or that the real one lacks, and can choose the wrong order.", "The moment on Ce is the spin alone, without the orbital moment, which opposes the spin and is usually larger."], "caution": "Some of these results are doubtful; see the notes after them.", "structure": {"cell": {"a": 4.104, "c": 10.025}, "sites": [["Ce", "1a", 0, 0, 0], ["Pu", "1b", "1/3", "2/3", 0.3222], ["P", "1c", "2/3", "1/3", 0.1643], ["Br", "1a", 0, 0, 0.505], ["Br", "1b", "1/3", "2/3", 0.8127]], "relaxed_in": "r²SCAN+rVV10", "before_relaxation": {"source": "a calculated one from the Open Quantum Materials Database", "space_group": "P3m1", "cell": {"a": 4.154, "c": 10.716}, "sites": [["Ce", "1a", 0, 0, 0], ["Pu", "1b", "1/3", "2/3", 0.2985], ["P", "1c", "2/3", "1/3", 0.1545], ["Br", "1a", 0, 0, 0.466], ["Br", "1b", "1/3", "2/3", 0.8243]]}}, "values": {"formation_energy_eV_per_atom": -1.844, "energy_above_hull_meV_per_atom": 0, "cohesive_energy_eV_per_atom": 4.76, "band_gap_eV": 0.0, "states_at_fermi_level_per_eV_per_atom": 0.46, "unenhanced_sommerfeld_coefficient_mJ_per_K2_per_mol_of_atoms": 1.08, "density_g_per_cm3": 6.53, "volume_Å3_per_atom": 29.24, "magnetic_order": "ferrimagnetic", "kind_of_order_is_decided_in_this_method": false, "net_moment_μB_per_formula_unit": 4.55, "formation_energy_with_spin_orbit_eV_per_atom": -1.824, "band_gap_with_spin_orbit_eV": 0.0, "states_at_fermi_level_with_spin_orbit_per_eV_per_atom": 0.69, "dimensions_of_bonding": 2, "is_polar": true, "nearest_neighbours_Å": {"Pu–P": 2.85, "Ce–P": 2.89, "Pu–Br": 3.0, "Ce–Br": 3.02}, "neighbours": {"Ce": "3 P at 2.89 Å and 3 Br at 3.02 Å [CeP₃Br₃ octahedron, angles 85 to 92°]", "Pu": "3 P at 2.85 Å and 3 Br at 3.00 Å [PuP₃Br₃ octahedron]", "P": "3 Pu at 2.85 Å and 3 Ce at 2.89 Å", "Br1": "3 Pu at 3.00 Å", "Br2": "3 Ce at 3.02 Å"}, "lowest_mixture_of_other_formulas": [{"formula": "Ce2PBr2", "space_group": "P-3m1", "share_of_atoms": 0.5, "formation_energy_eV_per_atom": -1.964, "structure_is_by_analogy": true}, {"formula": "Pu2PBr2", "space_group": "R-3m", "share_of_atoms": 0.5, "formation_energy_eV_per_atom": -1.715, "structure_is_from": "Alexandria"}], "energy_above_that_mixture_meV_per_atom": -4}, "notes_on_the_results": {"notes": ["Through its 3 P and 3 Br, Ce shares edges with 6 Ce and 3 Pu, and corners with 3 Pu. Through its 3 P and 3 Br, Pu shares edges with 3 Ce and 6 Pu, and corners with 3 Ce.", "The strongest bonds, judged by their lengths, form layers, and the shortest contact between those is Br–Br at 3.89 Å.", "The formation energy is relative to fcc Ce, distorted δ-Pu (not its usual form, antiferromagnetic in r²SCAN+rVV10, unlike the real metal), black P (measured enthalpies usually start from red P or else from white P, which lies higher) and solid Br₂.", "The magnetic order is undecided, since the states that were compared may fill their orbitals differently.", "An earlier run with moments ended about 31 meV per atom below the ground state that is given, in a state of the electrons that the final runs didn't find again. So the crystal's energy is probably too high by about that, and the differences between its magnetic orders are in doubt.", "Spin–orbit coupling's change in the states at the Fermi level is so large that it may come from a sharp peak in the density of states, and is then unreliable."]}, "run_times": {"relaxation_and_ground_state": ["The learned potential PET-OMat, first guess at the structure, which DFT may not use (5 atoms): 13 s on 4 vCPUs (AMD EPYC).", "r²SCAN+rVV10 single point, 4 runs (5 atoms, spin-polarised): from 1.9 min to 6.9 min (both of those: 400 k-points, light settings) on 4 vCPUs (Intel Xeon), summing to 16 min.", "r²SCAN+rVV10 single point, 10 runs (spin-polarised): from 52 s (10 atoms, 200 k-points, light settings) to 37 min (20 atoms, 144 k-points) on 16 vCPUs, summing to 2.5 h.", "r²SCAN+rVV10 relaxation, 4 runs (spin-polarised): from 92 s (5 atoms, 243 k-points, 11 steps) to 63 min (10 atoms, 150 k-points, 12 steps) on 16 vCPUs, summing to 97 min.", "r²SCAN+rVV10 relaxation, 5 runs (spin-polarised): from 5.3 min (10 atoms, 288 k-points, 2 steps) to 70 min (20 atoms, 72 k-points, 10 steps) on 32 vCPUs (Intel Xeon), summing to 2.4 h.", "r²SCAN+rVV10 relaxation, with its SCF unconverged, 8 runs (spin-polarised): from 2.8 min (10 atoms, 144 k-points) to 22 min (20 atoms, 144 k-points) on 16 vCPUs, summing to 83 min.", "r²SCAN+rVV10 relaxation, with its SCF unconverged (20 atoms, 144 k-points, spin-polarised): 3.2 h on 32 vCPUs (Intel Xeon).", "r²SCAN+rVV10 single point with band energies (5 atoms, 576 k-points, bands at 206 k-points, spin-polarised): 84 s on 16 vCPUs (Intel Xeon).", "r²SCAN+rVV10 single point with density of states (5 atoms, 144 k-points, 1,152-point k-mesh for the density of states, spin-polarised): 2.5 min on 16 vCPUs (Intel Xeon).", "r²SCAN+rVV10+SOC single point with density of states (5 atoms, 144 k-points, 1,152-point k-mesh for the density of states): 9.3 min on 16 vCPUs (Intel Xeon).", "Together these used 270 vCPU-hours."]}}